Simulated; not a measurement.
{"formula": "C6H4BaN2O5", "space_group": "P-1", "property": "effective masses", "method": {"name": "r²SCAN+rVV10 without spin–orbit coupling or phonons, as the bare bands' conductivity masses, averaged over each edge's carriers at 300 K", "program": "The DFT code and BoltzTraP2 26.3.1"}, "notes": ["A carrier's mass is the harmonic mean over directions.", "The distance to the next band is the least at one k-point, among the states within 0.1 eV of the edge.", "Values are capped at 50 mₑ. A heavier mass is only rough, and the interpolation's noise can make it far too light.", "Coordinates of k are in the reciprocal axes of the conventional cell.", "The remaining notes are on the crystal's structure and ground state.", "The gap in r²SCAN+rVV10 is typically 20 to 30% too narrow, by our tests."], "caution": "Some of these results are doubtful; see the notes after them.", "values": {"electron_mass_mₑ": 7.1, "electron_masses_by_direction_mₑ": {"at 4° from a": 3.2, "at 12° from [111]": 11, "at 13° from [01−1]": "over 50"}, "electron_density_of_states_mass_mₑ": 8.2, "effective_density_of_conduction_states_at_300_K_per_cm3": 5.9e+20, "conduction_bottom_at": "near k = (−0.46, 0.26, 0.15)", "distance_to_the_next_conduction_band_eV": 0.02, "hole_mass_mₑ": 4.7, "hole_masses_by_direction_mₑ": {"at 14° from a": 2.4, "at 16° from the normal to the ac plane": 4.8, "normal to the ab plane": "over 50"}, "hole_density_of_states_mass_mₑ": 9.0, "effective_density_of_valence_states_at_300_K_per_cm3": 6.8e+20, "valence_top_at": "zone-boundary point k = (−0.5, 0.5, 0.5)", "distance_to_the_next_valence_band_eV": 0.04}, "structure": {"cell": {"a": 5.577, "b": 7.897, "c": 9.776, "alpha": 94.11, "beta": 106.26, "gamma": 97.04}, "sites": [["Ba", "2i", 0.1803, 0.2837, 0.4484], ["C", "2i", 0.0648, 0.2348, 0.9089], ["C", "2i", 0.1131, 0.1956, 0.0491], ["C", "2i", 0.1407, 0.6814, 0.1468], ["C", "2i", 0.1881, 0.616, 0.2911], ["C", "2i", 0.229, 0.6893, 0.9215], ["C", "2i", 0.2947, 0.6479, 0.0614], ["O", "2i", 0.0087, 0.6001, 0.3464], ["O", "2i", 0.2235, 0.0152, 0.6297], ["O", "2i", 0.3722, 0.7736, 0.6352], ["O", "2i", 0.3791, 0.9886, 0.3518], ["O", "2i", 0.3986, 0.5679, 0.3446], ["N", "2i", 0.0261, 0.7639, 0.8651], ["N", "2i", 0.4069, 0.9346, 0.6383], ["H", "2i", 0.1839, 0.2016, 0.8437], ["H", "2i", 0.2718, 0.1303, 0.0962], ["H", "2i", 0.3378, 0.6576, 0.8495], ["H", "2i", 0.4579, 0.5853, 0.1033]], "relaxed_in": "r²SCAN+rVV10", "starting_structure": "a measured one from the Crystallography Open Database"}, "ground_state": {"method": "r²SCAN+rVV10", "program": "dft", "energy_above_hull_meV_per_atom": 395, "magnetic_order": "none"}, "notes_on_the_results": {"notes": ["The conduction band comes within 0.02 eV of its bottom at the zone-boundary point k = (0.5, −0.5, 0) too.", "Electrons, whose edge lies at a point near k = (−0.46, 0.26, 0.15): 3.22 mₑ at 4° from a, 11.1 at 12° from [111] and 51 at 13° from [01−1], with a harmonic mean of 7.14. Their band comes within 0.02 eV of that edge at the zone-boundary point k = (0.5, −0.5, 0), where the gap counts as direct. Their density-of-states mass, with all bands and valleys, is 8.19 mₑ. At the edge's own wavevector, the next band lies 0.13 eV higher. Among the states within 0.1 eV of the edge, that vertical distance falls to about 0.02 eV.", "The valence band comes within 0.02 eV of its top at the zone-boundary point k = (0.5, −0.5, 0) too.", "Holes, whose edge lies at the zone-boundary point k = (−0.5, 0.5, 0.5): 2.43 mₑ at 14° from a, 4.85 at 16° from the normal to the ac plane and 63 normal to the ab plane, with a harmonic mean of 4.74. Their band comes within 0.02 eV of that edge at the zone-boundary point k = (0.5, −0.5, 0), where the gap counts as direct. Their density-of-states mass, with all bands and valleys, is 9.04 mₑ. At the edge's own wavevector, the next band lies 0.22 eV lower. Among the states within 0.1 eV of the edge, that vertical distance falls to about 0.04 eV."], "on_the_method": {"known_error": "We have no test on bands as narrow as its electrons' and holes', whose masses depend strongly on the functional, and whose real carriers often hop as small polarons."}}, "run_times": {"this_property": ["r²SCAN+rVV10 single point with band energies, 6 runs (36 atoms, 24 k-points): from 8 s (bands at 2 k-points) to 47 s (bands at 320 k-points) on 16 vCPUs (AMD EPYC), summing to 2.7 min.", "BoltzTraP2, band interpolation and Boltzmann transport (36 atoms, 11 bands, 595 irreducible k-points): 13 s on 4 vCPUs (AMD EPYC).", "Together these used 44 vCPU-minutes."]}}